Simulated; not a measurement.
{"formula": "Cr3Rh3S8", "space_group": "P-1", "property": "electric field gradients and quadrupole couplings", "method": {"name": "r²SCAN", "program": "dft", "known_error": "In our tests on 74 crystals, none a known magnet or with a U, 83 quadrupole couplings lay typically 10% from the measured ones, but small ones can be far off, and in four salts with nearly degenerate d orbitals Fe's Mössbauer splittings were mostly 1.6 to 3 times too large."}, "notes": ["The gradients are for atoms at rest. Vzz is the tensor's principal value of largest size. A coupling is the size of eQVzz/h, for the isotope's tabulated quadrupole moment Q (Stone, IAEA, INDC(NDS)-0833, 2021). A site's number counts its element's sites in the structure's order.", "The gradients are those of the magnetic state, whose order, uneven filling of the orbitals or slight distortion can give a site a gradient or an asymmetry that the structure's symmetry forbids. Where it makes a site's atoms differ, the largest is given. An NQR line leaves out the hyperfine field of that order, which would split it.", "The remaining notes are on the crystal's structure and ground state.", "Without a U, r²SCAN can turn an insulating sulfide or selenide with moments into a metal, as r²SCAN did GaV₄S₈ in our tests, though most such metals had no gap in HSE06 either.", "r²SCAN can give a metal moments that are too large, or that the real one lacks, and can choose the wrong order."], "caution": "Some of these results are doubtful; see the notes after them.", "structure": {"cell": {"a": 6.064, "b": 6.431, "c": 6.871, "alpha": 105.16, "beta": 90.22, "gamma": 116.13}, "sites": [["Cr", "1a", 0, 0, 0], ["Cr", "2i", 0.2819, 0.5247, 0.6315], ["Rh", "1b", 0, 0, 0.5], ["Rh", "2i", 0.2813, 0.5281, 0.1377], ["S", "2i", 0.0249, 0.7328, 0.1818], ["S", "2i", 0.0244, 0.7349, 0.6852], ["S", "2i", 0.446, 0.244, 0.5574], ["S", "2i", 0.4525, 0.2519, 0.061]], "relaxed_in": "r²SCAN", "starting_structure": "a calculated one from the Materials Project"}, "values": {"sites": {"Cr1": {"Vzz_1e21_V_per_m2": -1.85, "asymmetry": 0.53, "isotope": "53Cr", "quadrupole_coupling_size_MHz": 6.7, "highest_NQR_line_MHz": 3.5}, "Cr2": {"Vzz_1e21_V_per_m2": -1.2, "asymmetry": 0.24, "isotope": "53Cr", "quadrupole_coupling_size_MHz": 4.36, "highest_NQR_line_MHz": 2.2}, "Rh1": {"Vzz_1e21_V_per_m2": -3.32, "asymmetry": 0.16}, "Rh2": {"Vzz_1e21_V_per_m2": -1.85, "asymmetry": 0.51}, "S1": {"Vzz_1e21_V_per_m2": -6.45, "asymmetry": 0.95, "Vzz_axis": "at 90° to its shortest bond (to Rh)", "isotope": "33S", "quadrupole_coupling_size_MHz": 10.8, "highest_NQR_line_MHz": 6.17}, "S2": {"Vzz_1e21_V_per_m2": 6.57, "asymmetry": 0.27, "Vzz_axis": "at 20° to its shortest bond (to Rh)", "isotope": "33S", "quadrupole_coupling_size_MHz": 11.0, "highest_NQR_line_MHz": 5.58}, "S3": {"Vzz_1e21_V_per_m2": 7.59, "asymmetry": 0.78, "Vzz_axis": "at 21° to its shortest bond (to Rh)", "isotope": "33S", "quadrupole_coupling_size_MHz": 12.7, "highest_NQR_line_MHz": 6.99}, "S4": {"Vzz_1e21_V_per_m2": -4.42, "asymmetry": 0.42, "Vzz_axis": "towards a neighbouring Cr", "isotope": "33S", "quadrupole_coupling_size_MHz": 7.42, "highest_NQR_line_MHz": 3.82}}}, "ground_state": {"method": "r²SCAN", "program": "dft", "energy_above_hull_meV_per_atom": 58, "magnetic_order": "antiferromagnetic"}, "notes_on_the_results": {"notes": ["By Löwdin's projections, S1's p orbital along the axis of Vzz holds 1.62 electrons, and the two across it 1.48 each on average; S2's p orbital along the axis of Vzz holds 1.44 electrons, and the two across it 1.59 each on average; S3's p orbital along the axis of Vzz holds 1.40 electrons, and the two across it 1.56 each on average. These counts move charge from anions to cations, so they compare only between sites with like neighbours, and to about 0.03 electron. In our tests an imbalance of under 0.2 electron followed the gradient poorly.", "At Cr1, Cr2, Rh1 and Rh2, a coarser mesh of k-points may change the gradient by up to a quarter, or by 0.04 × 10²¹ V/m² where it is small.", "Where the asymmetry is near 1, Vzz's sign and axis say little."]}, "run_times": {"this_property": ["r²SCAN single point with electric field gradients, 2 runs (28 atoms, spin-polarised): 98 s (224 k-points) and 1.8 min (140 k-points) on 16 vCPUs (AMD EPYC).", "r²SCAN single point (28 atoms, 224 k-points, spin-polarised): 3.5 min on 16 vCPUs (AMD EPYC).", "Together these used 1.8 vCPU-hours."]}}